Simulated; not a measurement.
{"step": "MoF2* + H* → MoF* + HF*", "face": "Mo₅Si₃(110)", "about": "Part of a network of reactions for the thermal atomic layer deposition of Mo5Si3 on itself. The slab was cut from the crystal at rev-vdW-DF2's lattice (a = 9.661, c = 4.905 Å), and is 6.8 Å thick, with its lowest 39% of atoms held and Si outermost. In rev-vdW-DF2 it had the lowest surface energy of 18 endings of 3 low-index faces that aren't polar, each in its smallest cell, at chemical potentials midway between those of the film's equilibria with its two neighbouring solids. In rev-vdW-DF2's tests of this slab with Cl, CO and an adatom, a finer k-mesh than the energies' moved an energy of adsorption by up to 0.01 eV (0.7%), a wider cell (where the site was the same) by 0.010 eV (0.5%), and more held layers by 0.11 eV (5.8%), where the percentages are of those energies' mean size.", "method": "Plane-wave PAW DFT in our DFT code. rev-vdW-DF2 made the structures and vibrations, from starts that learned potentials proposed, and r²SCAN+rVV10, optB88-vdW and RPBE are single points on those structures. optB88-vdW is close kin to rev-vdW-DF2, so their agreement shows little, and RPBE has no dispersion, so it binds large fragments too weakly. A star marks what is adsorbed. Each fragment is alone in its cell on a clean face, where a film that grows is crowded and rough. Energies are electronic, with no zero-point energy unless they say so. The slab is Mo30Si24, with its lowest 21 atoms held, in a cell of 1.01 nm² by 22.5 Å, with a dipole correction. Its k-mesh is 2×2 shifted for structures and 3×3 for energies, which are extrapolated from a Gaussian smearing of 0.2 eV. Each energy had a search for lower electronic states. rev-vdW-DF2's also tested for a magnet, and the other methods have spin only where it found one. Wavenumbers are with the slab held still, so by the reduced mass the stretch of a bond to one of its atoms is too low, by up to about half where that atom is much the lighter. Reactants and products are each at their lowest found, and apart, from runs that aren't among those timed here. Atoms count as bonded within 1.22 times the sum of their covalent radii plus 0.1 Å, and hollows of different stacking aren't told apart.", "search": "The learned potential PET-MAD began 18 scans and 40 guesses with the bonds half made, and refined the lowest, which it also tried at 24 other places. Another learned potential climbed from 32 copies of the lowest tops. DFT tried 3 of the lowest paths, and a lower one may exist. Moves between sites and conformers are taken to be faster than the step. One calculator jumped between all these structures, which is the likely cause of any warning on its trajectory's energy.", "known_errors": ["Against 15 barriers of small molecules on Ru, Rh, Ir and NiAl, derived from measurements (three are those of functionals that match molecular beams, one of them RPBE), the mean absolute error was 0.41 eV (46% of the mean size) in rev-vdW-DF2, 0.50 (55%) in r²SCAN+rVV10, 0.35 (39%) in optB88-vdW and 0.16 (18%) in RPBE. On average rev-vdW-DF2 put the 7 from the gas 0.56 eV (77%) too low, the 5 splittings on the surface 0.29 eV (31%) too low and the 3 recombinations 0.28 eV (22%) too high. In rev-vdW-DF2, 29 differences between them of over 0.2 eV (0.87 on average) were 58% off, and 86% had the right sign. So rev-vdW-DF2 missed our pass mark (0.2 eV and 25%, with differences under 50% off and 85% right in sign). RPBE met it. Trends between faces are barely tested. No measured case had a halogen, a precursor or a large ligand, or was on Mo or a silicide.", "In all 26 whole reactions that were checked against tabulated enthalpies (of metal halides, carbonyls and RuO₄), all four methods put the way from the gaseous precursor to the film too far uphill, by a mean 1.6 to 1.9 eV a molecule (47% to 57% of the mean size). Their spread doesn't show this error, and how it's shared among the steps is unknown.", "A random 162 steps were searched again on PET-MAD alone, about three times as hard and from another seed. In rev-vdW-DF2 its top was over 0.1 eV lower (about 14% of a typical barrier) in 24, and that much higher in 11. Only 10 of the lower ones were converged saddles that lead to the products, and those were at most 0.5 eV lower.", "As a test of the program alone, VASP made r²SCAN+rVV10 single points on the same structures for 1099 steps of smaller fragments without spin. Its barriers differed from our DFT code's by a mean 0.004 eV (0.6% of their mean size), and by at most 0.03."], "outcome": "The top is a saddle that was converged on DFT's forces, with a negative curvature along its mode. DFT relaxations from its two sides gave the structures before and after it. Those could stop at 0.05 eV/Å, so either may be a shelf and no true minimum. It's the highest point of a path of several stages, not all of which DFT followed.", "top_above_the_reactants_eV": {"rev-vdW-DF2": 1.19, "r²SCAN+rVV10": 1.33, "optB88-vdW": 1.25, "RPBE": 1.12, "range": "0.21 eV, 17% of their mean size (0.14 eV without RPBE)"}, "reaction_energy_eV": {"rev-vdW-DF2": 1.03, "r²SCAN+rVV10": 1.18, "optB88-vdW": 1.08, "RPBE": 0.69, "range": "0.49 eV, 49% of their mean size (0.15 eV without RPBE)", "signs": "agree"}, "rates": {"about": "By transition-state theory, at kT/h over the highest in free energy of the top and the two sides, with no tunnelling, diffusion or count of equivalent paths. Where two fragments meet, a constant is per site, and is to be multiplied by both coverages. The adsorbate's atoms vibrate harmonically on a rigid slab, with imaginary modes and those under 50 cm⁻¹ raised to that, which understates the entropy of what is loosely bound.", "°C": [200, 300, 400], "forward": {"rev-vdW-DF2_zero_point_change_to_the_top_eV": -0.08, "rev-vdW-DF2_prefactor_over_the_top_at_300_°C_per_s": "1.3e+13", "log10_rate_constant_per_s": {"rev-vdW-DF2": [1.3, 3.4, 4.9], "r²SCAN+rVV10": [-0.2, 2.2, 3.9], "optB88-vdW": [0.6, 2.9, 4.4], "RPBE": [2.0, 4.0, 5.4], "range": [2.2, 1.8, 1.5], "range_without_RPBE": [1.5, 1.2, 1.0]}}, "backward": {"rev-vdW-DF2_zero_point_change_to_the_top_eV": -0.12, "rev-vdW-DF2_prefactor_over_the_top_at_300_°C_per_s": "1.8e+11", "log10_rate_constant_per_s": {"rev-vdW-DF2": [10.8, 10.9, 10.9], "r²SCAN+rVV10": [11.0, 11.0, 11.0], "optB88-vdW": [10.8, 10.8, 10.9], "RPBE": [8.0, 8.6, 9.0], "range": [3.0, 2.4, 2.0], "range_without_RPBE": [0.2, 0.2, 0.1]}}}, "in_rev-vdW-DF2": {"apart": {"MoF2*": "Mo to 3 Mo and 3 Si; F to 1 Mo", "H*": "H to 2 Mo", "MoF*": "Mo to 3 Mo and 3 Si", "HF*": "no bond to the slab"}, "along_the_path": {"before": {"eV_against_the_top_on_the_structures_mesh": -1.26, "parting_Mo1–F2_Å": 1.88, "forming_F2–H4_Å": 3.23, "bonded": "Mo to 3 Mo and 3 Si; F to 1 Mo; H to 2 Mo"}, "top": {"eV_against_the_top_on_the_structures_mesh": 0.0, "parting_Mo1–F2_Å": 2.2, "forming_F2–H4_Å": 1.23, "bonded": "Mo to 3 Mo and 3 Si; H to 1 Mo"}, "after": {"eV_against_the_top_on_the_structures_mesh": -0.2, "parting_Mo1–F2_Å": 2.46, "forming_F2–H4_Å": 0.98, "bonded": "Mo to 3 Mo and 3 Si"}}, "at_the_top": {"bonds_to_the_slab_Å": {"Mo1–Si(s)": [2.43, 2.44, 2.49], "Mo1–Mo(s)": [2.94, 3.08, 3.22], "H4–Mo(s)": [2.12]}, "own_bonds_Å": {"Mo1–F2": 2.2, "Mo1–F3": 1.87, "F2–H4": 1.23}, "bader_charge_e": -0.13, "bader_charges_e": {"Mo1": 0.95, "F2": -0.67, "F3": -0.6, "H4": 0.18}, "work_function_eV": {"clean": 4.92, "with_it": 5.6}, "d_band_centre_of_the_bonded_atoms_when_clean_eV": -0.35, "largest_move_of_a_slab_atom_Å": 0.12, "wavenumbers_cm-1": "1030i 75 91 113 134 178 227 237 401 626 732 910", "structure_Å": "Mo1 0.00 0.00 0.89; F2 0.48 -1.97 1.76; F3 -0.75 0.30 2.58; H4 0.63 -2.61 0.72; Mo(s) 0.74 0.56 -2.05; Si(s) -0.97 -1.23 -0.97; Mo(s) -1.78 1.43 -0.95; Mo(s) 1.75 -1.96 -0.97; Si(s) 2.30 0.49 0.08; Si(s) 0.58 2.21 0.05"}}, "run_times": ["a search for a fragment's poses with the learned potential PET-MAD (57 atoms): 371 s on 16 vCPUs (Intel Xeon).", "a search for a step's saddles with the learned potential PET-MAD (58 atoms): 1,564 s on 16 vCPUs (AMD EPYC).", "rev-vdW-DF2 search for a saddle and its ends in our DFT code, with the learned potential PET-MAD choosing the steps, 2 runs (58 atoms): 547 to 2,501 s each on 16 vCPUs (Intel Xeon).", "rev-vdW-DF2 relaxation of a slab in our DFT code (54 atoms): 20 s on 16 vCPUs (AMD EPYC).", "rev-vdW-DF2 single point on a slab in our DFT code, with a search for lower electronic states, 3 runs (54 to 58 atoms): 14 to 198 s each on 16 vCPUs (AMD EPYC, Intel Xeon).", "r²SCAN+rVV10 single point on a slab in our DFT code, with a search for lower electronic states, 2 runs (54 to 58 atoms): 95 to 105 s each on 16 vCPUs (AMD EPYC, Intel Xeon).", "optB88-vdW single point on a slab in our DFT code, with a search for lower electronic states, 2 runs (54 to 58 atoms): 19 to 74 s each on 16 vCPUs (AMD EPYC, Intel Xeon).", "RPBE single point on a slab in our DFT code, with a search for lower electronic states, 2 runs (54 to 58 atoms): 16 to 21 s each on 16 vCPUs (AMD EPYC).", "searches for saddles and their ends with a learned potential, and not DFT (58 atoms): 24 s on one shared H100.", "rev-vdW-DF2 force constants of an adsorbate by finite differences in our DFT code (58 atoms): 282 s on 16 vCPUs (Intel Xeon)."]}